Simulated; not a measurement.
{"formula": "BaGa2H2", "space_group": "P-3m1", "property": "Seebeck coefficient against doping and temperature", "of": {"carriers": "holes"}, "method": {"name": "Boltzmann equation at a constant relaxation time, on r²SCAN's bands with spin–orbit coupling", "program": "The DFT code and BoltzTraP2 26.3.1", "known_error": "In our tests on six undoped semimetals at 300 K, it had the wrong sign in four, and missed the measured coefficients by 9 to 177 μV/K. In later tests with the DFT code on ScAs and WSi₂, whose bands overlap by over 1 eV, it had the right signs, and missed their small coefficients by up to 7 μV/K. Our only test on a doped crystal whose bands overlap by over 0.1 eV in r²SCAN was Cu₃SbSe₄, which is really a semiconductor, and there it missed measured coefficients by up to 340 μV/K."}, "notes": ["BoltzTraP2 interpolated the bands from 696 k-points that symmetry leaves distinct, and misses further points near the edges by about 1 meV.", "Each mass is that of one parabolic band with as many holes and the same conductivity or Seebeck coefficient. Those are of the holes alone, and count the undoped crystal's own among them.", "The values without an axis are for grains of all orientations side by side.", "While one sign of carrier conducts, the coefficient depends on how the relaxation time changes with energy, and not on its length. The second set of values has scattering in proportion to the density of states, which in doped crystals missed measurements by more, nearly always falling short, and sometimes had the wrong sign. Among undoped semimetals it had the measured sign in CoSi, NbP, NbAs, TaAs and ScAs, but on r²SCAN's bands not in Fe₂VAl.", "Doping only moves the Fermi level in the static crystal's bands, which is crude at 10²¹ per cm³. Phonon drag and polarons are left out, and whether the crystal can be so doped or so heated isn't calculated."], "caution": "Some of these results are doubtful; see the notes after them.", "structure": {"cell": {"a": 4.513, "c": 4.96}, "sites": [["Ba", "1a", 0, 0, 0], ["Ga", "2d", "1/3", "2/3", 0.468], ["H", "2d", "1/3", "2/3", 0.131]], "relaxed_in": "r²SCAN", "starting_structure": "a measured one, of the deuterated compound, from the Crystallography Open Database"}, "values": {"net_doping_per_cm3": [1e+18, 1e+19, 1e+20, 1e+21], "seebeck_coefficient_microvolt_per_K": {"300 K": [-16, -15, -7, 19], "600 K": [-25, -23, -7, 37], "900 K": [-29, -28, -9, 54]}, "seebeck_coefficient_with_scattering_by_density_of_states_microvolt_per_K": {"300 K": [-3, -1, 9, -14], "600 K": [0, 1, 12, -21], "900 K": [-3, -2, 5, -19]}, "seebeck_coefficient_by_axis_microvolt_per_K": {"a": {"300 K": [-4, -3, 4, 20], "600 K": [-3, -2, 13, 39], "900 K": [0, 1, 18, 59]}, "c": {"300 K": [-56, -56, -59, -3], "600 K": [-94, -95, -94, -8], "900 K": [-120, -121, -120, -21]}}, "conductivity_over_relaxation_time_1e18_per_ohm_m_s": {"300 K": [28, 28, 26, 64], "600 K": [30, 30, 29, 62], "900 K": [34, 34, 33, 60]}, "conductivity_over_relaxation_time_by_axis_1e18_per_ohm_m_s": {"a": {"300 K": [32, 32, 32, 90], "600 K": [35, 35, 35, 88], "900 K": [39, 39, 39, 85]}, "c": {"300 K": [20, 19, 13, 11], "600 K": [21, 21, 16, 10], "900 K": [25, 24, 19, 9.6]}}, "undoped_seebeck_coefficient_microvolt_per_K": {"300 K": -16, "600 K": -25, "900 K": -29}, "undoped_seebeck_coefficient_with_scattering_by_density_of_states_microvolt_per_K": {"300 K": -3, "600 K": 0, "900 K": -3}, "undoped_seebeck_coefficient_by_axis_microvolt_per_K": {"a": {"300 K": -4, "600 K": -3, "900 K": 0}, "c": {"300 K": -56, "600 K": -94, "900 K": -120}}, "undoped_conductivity_over_relaxation_time_1e18_per_ohm_m_s": {"300 K": 28, "600 K": 30, "900 K": 34}, "undoped_conductivity_over_relaxation_time_by_axis_1e18_per_ohm_m_s": {"a": {"300 K": 32, "600 K": 35, "900 K": 39}, "c": {"300 K": 20, "600 K": 22, "900 K": 25}}, "undoped_carriers_of_each_sign_per_cm3": {"300 K": 1.2e+20, "600 K": 1.3e+20, "900 K": 1.6e+20}, "fermi_level_below_the_valence_band_top_eV": {"300 K": [0.29, 0.29, 0.34, 0.71], "600 K": [0.29, 0.3, 0.34, 0.69], "900 K": [0.3, 0.3, 0.35, 0.67]}, "conductivity_mass_in_electron_masses": {"300 K": [0.23, 0.23, 0.24, 0.44], "600 K": [0.24, 0.25, 0.26, 0.46], "900 K": [0.27, 0.27, 0.29, 0.47]}, "seebeck_mass_in_electron_masses": {"300 K": [0.34, 0.35, 0.34, 0.62], "600 K": [0.35, 0.35, 0.36, 0.62], "900 K": [0.38, 0.38, 0.4, 0.64]}, "highest_power_factor_over_relaxation_time_1e10_W_per_m_K2_s": {"300 K": 2.4, "600 K": 8.4, "900 K": 18}, "doping_at_that_power_factor_per_cm3": {"300 K": 6e+20, "600 K": 1e+21, "900 K": 1e+21}, "seebeck_coefficient_at_that_power_factor_microvolt_per_K": {"300 K": 23, "600 K": 37, "900 K": 54}, "overlap_of_these_bands_eV": 0.42}, "ground_state": {"method": "r²SCAN", "program": "dft", "energy_above_hull_meV_per_atom": 0, "magnetic_order": "none"}, "notes_on_the_results": {"notes": ["The undoped crystal's own electrons and holes change the coefficient by 10 μV/K or more up to 10²⁰ per cm³ at 300 K, up to 10²⁰ at 600 K and up to 10²⁰ at 900 K, and the second set's often at heavier doping and lower temperature too. Those values, of which some even have their sign reversed, hang on the overlap, and on giving electrons and holes the same relaxation time. r²SCAN can close a real gap. HSE06 gives these bands no gap.", "The bands have an overlap of 0.42 eV, against an overlap of 0.40 eV without spin–orbit coupling. A narrow gap or an overlap can change much with the method, and these results with it.", "Within 0.3 eV of their top, the valence bands have maxima at a point near k = (0, 0, 0.46) (2 valleys). Here k is in the reciprocal axes of the conventional cell. Valleys with a barrier of under 15 meV between them count as one.", "If the real crystal has a gap, even HSE06 may leave it too narrow or closed, since the structure was relaxed without one, which can move the bonds that set it.", "The undoped values hang on the overlap, and the coefficient above all on the assumption that electrons and holes have the same relaxation time.", "The highest power factor is sought among the dopings of 10¹⁷ to 10²¹ per cm³ that give the coefficient the carriers' own sign, and leave the Fermi level within 0.5 eV of the overlap. At 600 and 900 K it is still rising at one of those limits. At 300, 600 and 900 K its coefficient is under 100 μV/K in size, so the carriers' own conduction of heat would leave a poor thermoelectric."]}, "run_times": {"this_property": ["r²SCAN+SOC single point with band energies, 4 runs (5 atoms, 9×9×9 k-mesh): from 9 s (bands at 62 k-points) to 12 s (bands at 160 k-points) on 16 vCPUs (AMD EPYC), summing to 43 s.", "BoltzTraP2, band interpolation and Boltzmann transport (5 atoms, 4 bands, 696 irreducible k-points): 40 s on 4 vCPUs (AMD EPYC).", "BoltzTraP2, band interpolation and search for valleys (5 atoms, 4 bands, 696 irreducible k-points): 36 s on 4 vCPUs (AMD EPYC).", "Together these used 17 vCPU-minutes."]}}